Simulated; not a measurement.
{"formula": "HfZrPd2Au2In2", "space_group": "P-4m2", "property": "optical response and colour of a metal", "method": {"name": "r²SCAN", "program": "dft", "known_error": "In our tests on 21 metals, its reflectance near 633 nm missed the measured one by 4 percentage points in the median, but by 19 to 28 in copper, TiN and AuAl₂, and in an earlier test by 38 in VN."}, "notes": ["The spectrum is that of independent particles, without local fields or spin–orbit coupling. The free electrons' damping isn't calculated, but taken as 0.1 eV. The transitions between bands are smeared by 0.1 eV, and their lifetimes, which would smooth peaks and dips, are left out.", "A reflectance is a flat surface's at normal incidence, and the colour is that of its mirror reflection in daylight. They and ε are means over polarisations. The film is free-standing and has that mean ε, and the sunlight is AM1.5G. The sphere is far smaller than the wavelength, and a value for a range is a mean over photon energy. The dip is the lowest clear local minimum from 390 to 750 nm, and its place is only rough.", "r²SCAN puts the filled d bands of Au too high, so any transitions from them begin too low, in a true metal by some tenths of an eV.", "The lowest plasmon is taken as the first energy at which ε₁ rises through zero with an ε₂ under 2, or under 5 if that zero is sharp. The strongest peak of energy loss can lie far higher. Over 8 eV ε₁ often grazes zero, so the plasmon can be many eV wide, and another zero could have counted. Its energy hasn't been tested against measurement."], "structure": {"cell": {"a": 4.67, "c": 6.765}, "sites": [["Hf", "1a", 0, 0, 0], ["Zr", "1c", 0.5, 0.5, 0.5], ["Pd", "2g", 0, 0.5, 0.2422], ["Au", "2g", 0, 0.5, 0.7531], ["In", "1b", 0.5, 0.5, 0], ["In", "1d", 0, 0, 0.5]], "relaxed_in": "r²SCAN", "starting_structure": "a calculated one from the Open Quantum Materials Database"}, "values": {"unscreened_plasma_energy_of_free_electrons_eV": 4.95, "polarisation_of_plasmon_and_onset": "none, as they are those of the mean ε", "lowest_plasmon_eV": 12.66, "interband_onset_eV": null, "reflectance_percent": {"450 nm": 42, "550 nm": 44, "633 nm": 46, "650 nm": 48}, "permittivity_at_633_nm": {"ε1": 0.35, "ε2": 13}, "dip_in_reflectance": {"wavelength_nm": 420, "reflectance_percent": 40}, "interband_ε2": {"0.5 eV": 17, "0.75 eV": 24, "1 eV": 30, "1.25 eV": 24, "1.5 eV": 20, "2 eV": 13, "3 eV": 12, "5 eV": 12}, "colour_CIELAB": {"L*": 72, "a*": 1, "b*": 2, "C*": 2}, "sunlight_absorbed_by_an_opaque_piece_percent": 46, "daylight_through_a_10_nm_film_percent": 34, "width_of_hyperbolic_range_eV": 0.0, "absorption_of_a_small_sphere_in_water_um2_per_um3": {"400 to 700 nm": 16, "700 to 1350 nm": 6.5}, "mean_interband_ε2_from_800_to_2500_nm": 24}, "ground_state": {"method": "r²SCAN", "program": "dft", "energy_above_hull_meV_per_atom": 68, "magnetic_order": "none"}, "notes_on_the_results": {"notes": ["The free electrons' plasma energy is 4.95 eV (5.0 across c and 4.9 along c). The mean ε₁ first rises through zero at 1.94 eV, but with an ε₂ of 13 that is too damped to count as a plasmon. The lowest zero that is sharp, or has little loss, is the plasmon at 12.66 eV.", "Up to 8 eV, the mean ε₂ of the transitions between bands has a local peak of 30 at 1.0 eV. It is already over 1 at 0.3 eV, the lowest energy that is looked at, so no onset is given. A clear window, in which it stays under 1 just above the plasmon, is looked for only where the plasmon lies under 5 eV.", "At 633 nm, by axis, ε is 0.59 + 13i across c and −0.14 + 14i along c. Depending on the polarisation, it reflects 45% across c and 48% along c, a contrast of 3 points.", "The absorption of a small sphere of it in water has no strong, clear peak between 0.5 and 5 eV, but rises to 44 μm² per μm³ by 5 eV. The sphere's plasmon needs ε₁ near −3.5 and a small ε₂.", "From 3.70 eV to 3.80 eV, ε₁ is negative for one polarisation and positive for another, and that is the widest of several such stretches. But to count as hyperbolic it has to be larger in size than ε₂ in both, and no such range is 0.05 eV wide. Within that stretch it comes nearest at 3.76 eV, where ε is 1.6 + 12i across c and −0.17 + 12i along c."]}, "run_times": {"this_property": ["r²SCAN single point with independent-particle optics (8 atoms, 392 k-points, 196-point k-mesh for the optics, 135 bands, k·p interpolation between the k-points): 90 s on 4 vCPUs (AMD EPYC)."]}}